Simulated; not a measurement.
{"formula": "PbTe", "space_group": "Pm-3m", "property": "orbital make-up of the electronic states", "method": {"name": "r²SCAN+rVV10, with Löwdin's projections of the states", "program": "our DFT code", "known_error": "In our tests on 61 crystals, our DFT code and VASP agreed within 0.05 eV on a centre and 1 point on a share nine times in ten, but another choice of orbitals often changes a share by 10 to 60% of itself, and typically moves a centre by 0.1 eV, or by 0.3 for an early metal's d and 0.7 for a metal's p."}, "notes": ["Our DFT code projects the states on free atoms' orbitals, made orthogonal by Löwdin's method, and our own script averages over energy, so counts and shares are approximate.", "A shell's centre is the mean energy of the middle 80% of its filled states, over all its element's atoms, and its marks are the means around their 10% and 90% points. Its count includes its share of the bonds, so a formally empty shell has one too.", "Energies are from the Fermi level, and states are counted down to −17 eV. A shell may have gaps between its marks, so its centre is a mean and needn't be a level. Weight in a distant band can pull a mark far out, and the centre too.", "Densities of states are of both spins, and are converged to about 5%, except beside narrow peaks and in dips. Those at the Fermi level are averaged over about 0.1 eV, so beside a steep edge they take in its tail.", "The rest of the states lies in shells that aren't named, such as most elements' outer s, or in no orbital, as between the atoms.", "These states are calculated without spin–orbit coupling, which would split Pb 6p and Te 5p."], "caution": "The crystal's structure or ground state is in some doubt; see the notes after the results.", "structure": {"cell": {"a": 3.96}, "sites": [["Pb", "1a", 0, 0, 0], ["Te", "1b", 0.5, 0.5, 0.5]], "relaxed_in": "r²SCAN+rVV10", "starting_structure": "a calculated one from the Materials Project"}, "values": {"filled_shells": {"Pb 6s": {"electrons_per_atom": 2.0, "centre_eV": -7.85, "lower_mark_eV": -9.8, "upper_mark_eV": -3.1}, "Pb 6p": {"electrons_per_atom": 1.7, "centre_eV": null, "lower_mark_eV": null, "upper_mark_eV": -0.7}, "Te 5s": {"electrons_per_atom": 1.8, "centre_eV": -10.58, "lower_mark_eV": -11.8, "upper_mark_eV": -6.8}, "Te 5p": {"electrons_per_atom": 4.4, "centre_eV": -2.01, "lower_mark_eV": -4.9, "upper_mark_eV": -0.3}}, "states_at_the_fermi_level_per_eV_per_atom": 0.58, "mean_states_per_eV_per_atom_in_ranges_from_the_fermi_level": {"−1.5 to 0 eV": 0.76, "−0.3 to 0 eV": 0.84, "0 to 0.3 eV": 0.33, "0 to 1.5 eV": 0.25}, "shares_at_the_fermi_level_percent": {"Te 5p": 74, "Pb 6p": 21, "Pb 6s": 3, "the rest": 2}, "states_at_the_fermi_level_per_eV_per_atom_of_its_element": {"Pb 6s": 0.036, "Pb 6p": 0.25, "Te 5s": 0.003, "Te 5p": 0.86}}, "ground_state": {"method": "r²SCAN+rVV10", "program": "our DFT code", "energy_above_hull_meV_per_atom": 253, "magnetic_order": "none"}, "notes_on_the_results": {"notes": ["Part of Pb 6p lies far down, among the s bands, which pull its lower mark down to −10.7 eV, and can pull its centre too, which comes out at −3.50 eV, so neither is given as a value.", "Within 1.5 eV of the Fermi level the density of states, per eV and atom and averaged over about 0.1 eV, is highest (1.07) at −0.30 eV. Within 1.5 eV of the Fermi level it is lowest (0.16) at +0.40 eV.", "The remaining notes are on the crystal's structure and ground state.", "The crystal lies 253 meV per atom above another structure of this formula, a measured one (COD 9011358) in space group Fm-3m.", "Spin–orbit coupling takes the ground state's density of states at the Fermi level from 0.58 to 0.78 per eV per atom. So large a change may come from a sharp peak, and is then unreliable."]}, "run_times": {"this_property": ["Our DFT code, r²SCAN+rVV10 single point with density of states (2 atoms, 9×9×9 k-mesh, 17×17×17 k-mesh for the density of states): 7 s on 4 vCPUs (AMD EPYC)."]}}